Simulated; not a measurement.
{"formula": "SrYNi2P2", "space_group": "P6_3/mmc", "property": "relaxed structure and formation energy", "method": {"name": "r²SCAN", "program": "dft", "known_error": "On compounds other than oxides and halides in our tests, it missed measured formation enthalpies by 0.06 eV per atom and volumes by 1.6% on average. Its competing phases and elements may have used any of our builds. Put on one zero, their energies agreed within 0.13 meV per atom in nine of ten, but about one magnetic run in fifty ended in another state."}, "notes": ["A learned potential took the relaxation's first steps, and DFT finished it. No distortion of lower symmetry was looked for, except any that an order of spins or orbitals brings, so the crystal may be unstable against one.", "The hull is built from a list of measured and predicted phases of these elements, in the same method. Most of those were relaxed by a learned potential and then loosely by DFT, which in a few left the potential's cell as it was.", "In our tests the cohesive energies of 22 transition metals missed by 0.4 eV per atom on average, and a compound carries its elements' errors in proportion.", "The states at the Fermi level are averaged over about 0.1 eV."], "structure": {"cell": {"a": 3.897, "c": 16.687}, "sites": [["Sr", "2b", 0, 0, 0.25], ["Y", "2a", 0, 0, 0], ["Ni", "4f", "1/3", "2/3", 0.115], ["P", "4f", "1/3", "2/3", 0.6152]], "relaxed_in": "r²SCAN", "before_relaxation": {"source": "a calculated one, made by putting other elements into a structure from the Materials Project or the Crystallography Open Database and relaxing it with the learned potential PET-OMat", "space_group": "P6_3/mmc", "cell": {"a": 3.912, "c": 16.691}, "sites": [["Sr", "2b", 0, 0, 0.25], ["Y", "2a", 0, 0, 0], ["Ni", "4f", "1/3", "2/3", 0.1147], ["P", "4f", "1/3", "2/3", 0.6144]]}}, "values": {"formation_energy_eV_per_atom": -1.156, "energy_above_hull_meV_per_atom": 14, "cohesive_energy_eV_per_atom": 4.82, "band_gap_eV": 0.0, "states_at_fermi_level_per_eV_per_atom": 0.3, "unenhanced_sommerfeld_coefficient_mJ_per_K2_per_mol_of_atoms": 0.7, "density_g_per_cm3": 5.39, "volume_Å3_per_atom": 18.29, "magnetic_order": "none", "dimensions_of_bonding": 3, "is_polar": false, "nearest_neighbours_Å": {"Ni–P": 2.25, "Y–Ni": 2.96, "Sr–P": 3.18}, "neighbours": {"Sr": "6 P at 3.18 Å and 6 Ni at 3.18 Å [SrP₆ trigonal prism]", "Y": "6 Ni at 2.96 Å and 6 P at 2.96 Å [YP₆ octahedron, angles 82 to 98°]", "Ni": "3 P at 2.25 Å and 3 Y at 2.96 Å [NiP₃ trigonal plane]", "P": "3 Ni at 2.25 Å, 3 Y at 2.96 Å and 3 Sr at 3.18 Å [PNi₃Y₃Sr₃ tricapped trigonal prism]"}, "shortest_distances_of_other_pairs_Å": {"Sr–Sr": 3.9, "Y–Y": 3.9, "Ni–Ni": 3.9}, "lowest_mixture_of_other_formulas": [{"formula": "SrNiP", "space_group": "Cmce", "share_of_atoms": 0.5, "formation_energy_eV_per_atom": -1.005, "structure_is_by_analogy": true}, {"formula": "YNiP", "space_group": "P6_3/mmc", "share_of_atoms": 0.5, "formation_energy_eV_per_atom": -1.334, "structure_is_from": "the Materials Project"}], "energy_above_that_mixture_meV_per_atom": 14}, "notes_on_the_results": {"notes": ["Through its 6 P, Sr shares faces with 2 Y, edges with 6 Sr and 6 Ni, and corners with 12 Y and 6 Ni. Through its 6 P, Y shares faces with 2 Sr, edges with 6 Y and 6 Ni, and corners with 12 Sr and 6 Ni. Through its 3 P, Ni shares edges with 3 Sr and 3 Y, and corners with 3 Sr, 3 Y and 6 Ni (Ni–P–Ni 120°).", "The formation energy is relative to fcc Sr (ferromagnetic in r²SCAN, unlike the real metal; the moments lower that metal by about 8 meV per Sr atom), hcp Y (ferromagnetic in r²SCAN, unlike the real metal; the moments lower that metal by about 40 meV per Y atom), ferromagnetic fcc Ni and black P (measured enthalpies usually start from red P or else from white P, which lies higher).", "Another structure of this formula, one from Alexandria in space group P-3m1, lies 1 meV per atom below the crystal, which counts as a tie, and has nearly the same volume.", "No lower state came from starting with parallel spins."]}, "run_times": {"relaxation_and_ground_state": ["r²SCAN single point, 5 runs (12 atoms): from 11 s (243 k-points, spin-polarised, light settings) to 22 s (507 k-points) on 4 vCPUs, summing to 79 s.", "r²SCAN relaxation (12 atoms, 300 k-points, 5 steps): 18 s on 4 vCPUs (Intel Xeon 6975P-C).", "r²SCAN single point with band energies (12 atoms, 300 k-points, bands at 114 k-points): 54 s on 4 vCPUs (Intel Xeon Platinum 8259CL).", "Together these used 10 vCPU-minutes."]}}